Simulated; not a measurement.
{"formula": "K2UB2O7", "space_group": "C2/c", "property": "band gap", "method": {"name": "HSE06, without phonons or spin–orbit coupling, but for the values that name the coupling", "program": "dft", "known_error": ""}, "notes": ["The change that spin–orbit coupling makes to the gap is from HSE06 made self-consistent with it."], "values": {"band_gap_eV": 4.25, "gap_type": "direct", "valence_top_at": "Γ", "conduction_bottom_at": "Γ", "least_direct_gap_eV": 4.25, "band_gap_with_spin_orbit_eV": 4.06, "least_direct_gap_with_spin_orbit_eV": 4.06}, "structure": {"cell": {"a": 12.169, "b": 5.169, "c": 12.236, "beta": 112.71}, "sites": [["K", "8f", 0.1026, 0.2243, 0.6585], ["U", "4c", 0.25, 0.25, 0], ["B", "8f", 0.0777, 0.2511, 0.3578], ["O", "4e", 0, 0.1452, 0.25], ["O", "8f", 0.1063, 0.4949, 0.8681], ["O", "8f", 0.1211, 0.0787, 0.4492], ["O", "8f", 0.2003, 0.3273, 0.1209]], "relaxed_in": "r²SCAN", "starting_structure": "a calculated one from the Open Quantum Materials Database"}, "ground_state": {"method": "r²SCAN", "program": "dft", "energy_above_hull_meV_per_atom": 0, "band_gap_eV": 2.5, "band_gap_with_spin_orbit_eV": 2.33, "magnetic_order": "none"}, "notes_on_the_results": {"notes": ["A uranyl group also absorbs light from about 2.5 eV (Skrodzki et al., 2018, Sci. Rep. 8, 11629), by an excitation within the group, which a band gap leaves out."]}, "run_times": {"this_property": ["HSE06 single point with band energies, 2 runs (24 atoms): 71 s (15 k-points, bands at 1 k-point) and 4.8 min (30 k-points, bands at 4 k-points) on 16 vCPUs (Intel Xeon).", "HSE06+SOC single point with band energies (24 atoms, 15 k-points, bands at 1 k-point): 4.9 min on 32 vCPUs (Intel Xeon).", "Together these used 4.2 vCPU-hours."]}}